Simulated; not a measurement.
{"formula": "CaSiO3", "space_group": "P-1", "property": "point defect", "of": {"defect": "P on Si's site", "site": ["Si", "2i", 0.2308, 0.1119, 0.3149]}, "method": {"name": "HSE06 supercell at one k-point, with the atoms held where r²SCAN left them after a search in PBEsol, and corrected for its size", "program": "VASP 6.6.1, with our DFT code for the band gap and the permittivities, and pydefect 0.10.1 for the correction", "known_error": "Twenty donors' levels were 0.13 eV from measured ones on average, but the eight deeper than 0.1 eV were 0.3 off and the worst 1.2."}, "notes": ["Only the nearest neighbours are listed, so longer bonds may be left out.", "The remaining notes are on the crystal's structure and ground state.", "The gap in r²SCAN is typically 20 to 30% too narrow, by our tests."], "caution": "Some of these results are doubtful; see the notes after them.", "values": {"host_band_gap_eV": 6.66, "stable_charges": null, "transition_levels": [{"charges": "+1/-1", "above_valence_band_eV": null, "below_conduction_band_eV": null}]}, "structure": {"cell": {"a": 7.075, "b": 7.32, "c": 7.925, "alpha": 103.42, "beta": 95.33, "gamma": 90.05}, "sites": [["Ca", "2i", 0.0289, 0.2509, 0.0054], ["Ca", "2i", 0.2602, 0.9235, 0.6996], ["Ca", "2i", 0.2633, 0.4293, 0.7039], ["Si", "2i", 0.2302, 0.5462, 0.3152], ["Si", "2i", 0.2308, 0.1119, 0.3149], ["Si", "2i", 0.4434, 0.7763, 0.103], ["O", "2i", 0.0346, 0.5634, 0.1983], ["O", "2i", 0.0357, 0.036, 0.1963], ["O", "2i", 0.2348, 0.1266, 0.5183], ["O", "2i", 0.2358, 0.6328, 0.5199], ["O", "2i", 0.2724, 0.3208, 0.2801], ["O", "2i", 0.2998, 0.731, 0.9288], ["O", "2i", 0.3298, 0.2267, 0.9021], ["O", "2i", 0.4063, 0.6293, 0.2296], ["O", "2i", 0.4075, 0.9877, 0.2273]], "relaxed_in": "r²SCAN", "starting_structure": "a measured one from the Crystallography Open Database"}, "ground_state": {"method": "r²SCAN", "program": "our DFT code", "energy_above_hull_meV_per_atom": 0, "magnetic_order": "none"}, "notes_on_the_results": {"notes": ["Charges from +1 to −1 were calculated, in a supercell of 60 atoms whose images lie 9.5 Å apart. There, at one mean-value k-point, away from Γ, VASP relaxed 14 defect structures with PBEsol, and then, with r²SCAN, the best at each charge that the defect held. A relaxation stops, often at its first step in the second functional, once it is predicted to gain under 4 meV more in the first or 8 meV in the second, and that gain is counted. One that runs out of steps may have up to 50 meV left. The size correction (after Kumagai and Oba) uses a static permittivity of 6.8 to 7.3 by axis. Of three sites it is on the one that is lowest at a charge of +1, by 0.11 and 0.12 eV in PBEsol. Its other charges were started only there, and on another site its levels may differ.", "VASP then ran HSE06 on three of the defect's structures and on the perfect cell, with the atoms held. Those are the states that were stable in r²SCAN or might become so, and the hybrid hasn't tested any other charge. The valence-band top is the perfect cell's highest level, moved by r²SCAN's step from its k-point to the true top, and the gap of 6.7 eV is HSE06's by our DFT code.", "As the Fermi level rises through the gap, the defect's charge seems to go from +1 to −1. (+1/−1) isn't settled: at a charge of 0, the study in r²SCAN, with self-interaction taken out, traps its electron, and the hybrid binds it less than that study does, and by under 0.6 eV if at all, on a structure from that study. Whatever that state's energy, the charges +1 and −1 cross 5.22 eV above the valence-band top and 1.44 eV below the conduction-band bottom, so the donor level is at least that deep. The charge of −1 may not be stable at all, since the state at a charge of 0 may lie lower.", "Counting from the valence-band top, the study from r²SCAN's energies, in the same gap, has (+1/0) at 5.13 eV; (0/−1) at 5.14 eV. That study's energy at a charge of 0 isn't plain r²SCAN's, whose self-interaction tends to spread a carrier. The trapped electron's energy is taken from its orbital, as calculated in the same structure without that carrier. Not all of that study's levels are settled.", "At a charge of +1, it has 4 O at 1.50 to 1.57 Å, where Si had 4 O at 1.59 to 1.66 Å. At a charge of −1, it has 3 O at 1.54 to 1.68 Å, where Si had 4 O at 1.59 to 1.66 Å (of which 1 O is now 2.96 Å away), and lies 1.3 Å off the site.", "With self-interaction taken out, the study in r²SCAN traps an electron 1.53 eV from the conduction-band bottom, at a charge of 0. Methods can differ by half an eV or more on such a carrier, even on one structure.", "These further numbers aren't settled. A state at a charge of 0 isn't counted, since a carrier is bound less than in r²SCAN with its self-interaction taken out. If it is counted, then by HSE06's own states, at +1, 0 and −1, the metastable (+1/0) lies 0.31 eV below the conduction-band bottom.", "HSE06 often makes so wide a gap too narrow, by a few tenths of an eV or, in the widest, by over 2 eV, so levels may lie further from one edge or both than is given, and one just inside the true gap may be missed."]}, "run_times": {"this_property": ["Our DFT code, r²SCAN single point (30 atoms, 24 k-points): 17 s on 4 vCPUs (AMD EPYC).", "Our DFT code, HSE06 single point with band energies (30 atoms, 18 k-points, bands at 1 k-point): 2.3 min on 16 vCPUs (AMD EPYC).", "Our DFT code, r²SCAN single point with band energies (30 atoms, 48 k-points, bands at 4 k-points): 10 s on 16 vCPUs (AMD EPYC).", "Our DFT code, r²SCAN DFPT Γ-point phonons, permittivity and Born charges with their ground state (30 atoms, 24 k-points, further k-points of its own for the field's response): 79 s on 16 vCPUs (Intel Xeon).", "pydefect, finite-size charge corrections, 20 runs: 2 to 4 s each on 4 vCPUs (AMD EPYC), summing to 58 s.", "Its runs, timed or not, include those on the perfect crystal, and the semilocal search for the defect's structures."]}}